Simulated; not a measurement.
{"formula": "La2CoSn2", "space_group": "C2/m", "property": "relaxed structure and formation energy", "method": {"name": "r²SCAN", "program": "dft", "known_error": "On magnetic metals in our tests, it missed measured formation enthalpies by 0.08 eV per atom and volumes by 2% on average. Its competing phases and elements may have used any of our builds. Put on one zero, their energies agreed within 0.13 meV per atom in nine of ten, but about one magnetic run in fifty ended in another state."}, "notes": ["A learned potential took the relaxation's first steps, and DFT finished it. No distortion of lower symmetry was looked for, except any that an order of spins or orbitals brings, so the crystal may be unstable against one.", "The values with spin–orbit coupling rest on a further run, with no atom moved and the spins started along c. All the others leave it out.", "The hull is built from a list of measured and predicted phases of these elements, in the same method. Most of those were relaxed by a learned potential and then loosely by DFT, which in a few left the potential's cell as it was.", "In our tests the cohesive energies of 22 transition metals missed by 0.4 eV per atom on average, and a compound carries its elements' errors in proportion.", "The states at the Fermi level are averaged over about 0.1 eV.", "A label such as La1 counts that element's sites, in the structure's order.", "The formation energy is relative to double hcp La, ferromagnetic fcc Co (lower in r²SCAN than its usual form) and grey Sn.", "Our list of phases has no other structure of this formula, so none was compared.", "r²SCAN puts the magnetic metals Cr, Fe and Co too low in energy beside many of their compounds, so one that has been made can seem unstable, most of all where that element is among its competing phases. In our tests, the formation energies of CoSb, Co₂P, Zr₂Co, HfCo₂, FeGe, FeSi and Cr₃Si lay about 0.1 to 0.2 eV per atom above measured ones, but those of Pt's alloys with Cr or Fe (CrPt₃, FePt, FePt₃ and Fe₃Pt) lay about as far below. r²SCAN puts grey tin, the reference for Sn, about 0.1 eV per atom too far below white tin, the metal (against the real difference in Mehl et al., arXiv:2010.07168). So a metal's formation energy can be about 0.1 eV too high for each Sn atom, as our fit to measured intermetallics also finds, with a wide scatter. That changes its energy above the hull only where elemental Sn is a competing phase.", "r²SCAN can give a metal moments that are too large, or that the real one lacks, and can choose the wrong order."], "structure": {"cell": {"a": 11.621, "b": 4.671, "c": 11.555, "beta": 118.76}, "sites": [["La", "4i", -0.0226, 0, 0.158], ["La", "4i", 0.1946, 0, 0.6101], ["Co", "4i", 0.2626, 0, 0.1763], ["Sn", "4i", 0.349, 0, 0.9333], ["Sn", "4i", 0.4937, 0, 0.6239]], "relaxed_in": "r²SCAN", "before_relaxation": {"source": "a calculated one from the Alexandria database", "space_group": "C2/m", "cell": {"a": 11.636, "b": 4.501, "c": 11.333, "beta": 116.64}, "sites": [["La", "4i", 0.0039, 0, 0.1641], ["La", "4i", 0.1925, 0, 0.6248], ["Co", "4i", 0.2812, 0, 0.171], ["Sn", "4i", 0.3253, 0, 0.9456], ["Sn", "4i", 0.4855, 0, 0.6245]]}}, "values": {"formation_energy_eV_per_atom": -0.612, "energy_above_hull_meV_per_atom": 123, "cohesive_energy_eV_per_atom": 4.43, "band_gap_eV": 0.0, "states_at_fermi_level_per_eV_per_atom": 0.32, "unenhanced_sommerfeld_coefficient_mJ_per_K2_per_mol_of_atoms": 0.76, "density_g_per_cm3": 6.94, "volume_Å3_per_atom": 27.49, "magnetic_order": "antiferromagnetic", "kind_of_order_is_decided_in_this_method": true, "net_moment_μB_per_formula_unit": 0.0, "formation_energy_with_spin_orbit_eV_per_atom": -0.616, "band_gap_with_spin_orbit_eV": 0.0, "states_at_fermi_level_with_spin_orbit_per_eV_per_atom": 0.32, "dimensions_of_bonding": 3, "is_polar": false, "nearest_neighbours_Å": {"Co–Sn": 2.66, "La–Co": 3.22}, "neighbours": {"La1": "4 Co (1 at 3.22, 2 at 3.50 and 1 at 3.51 Å), 7 Sn at 3.27 to 3.56 Å and 2 La at 3.93 and 4.04 Å", "La2": "2 Co at 3.26 Å, 6 Sn at 3.27 to 3.44 Å and 6 La at 3.98 to 4.16 Å", "Co": "4 Sn (1 at 2.66, 2 at 2.68 and 1 at 3.41 Å) and 6 La at 3.22 to 3.51 Å", "Sn1": "3 Co (2 at 2.68 and 1 at 3.41 Å, the nearest two 122° apart), 1 Sn at 3.08 Å and 6 La (3 at 3.27, 1 at 3.41 and 2 at 3.56 Å)", "Sn2": "1 Co at 2.66 Å, 1 Sn at 2.94 Å (Co–Sn–Sn 108°) and 7 La at 3.33 to 3.44 Å"}, "lowest_mixture_of_other_formulas": [{"formula": "LaSn", "space_group": "Cmcm", "share_of_atoms": 0.8, "formation_energy_eV_per_atom": -0.919, "structure_is_from": "the Materials Project"}, {"formula": "Co", "share_of_atoms": 0.2}], "energy_above_that_mixture_meV_per_atom": 123}, "run_times": {"relaxation_and_ground_state": ["The learned potential PET-OMat, first guess at the structure, which DFT may not use (10 atoms): 8 s on 4 vCPUs (AMD EPYC).", "r²SCAN single point, 2 runs (10 atoms): 27 s (196 k-points, light settings) and 46 s (40 k-points, spin-polarised) on 4 vCPUs (Intel Xeon).", "r²SCAN single point, 17 runs (spin-polarised): from 21 s (10 atoms, 196 k-points, light settings) to 2.4 min (20 atoms, 242 k-points) on 16 vCPUs, summing to 14 min.", "r²SCAN relaxation, 2 runs (spin-polarised, 9 steps): 71 s (20 atoms, 80 k-points) and 1.9 min (10 atoms, 180 k-points) on 16 vCPUs.", "r²SCAN single point with band energies (20 atoms, 242 k-points, bands at 125 k-points, spin-polarised): 3.4 min on 16 vCPUs (Intel Xeon).", "r²SCAN single point with density of states (20 atoms, 54 k-points, 432-point k-mesh for the density of states, spin-polarised): 2.8 min on 16 vCPUs (Intel Xeon).", "r²SCAN+SOC single point with density of states (20 atoms, 54 k-points, 432-point k-mesh for the density of states): 6.2 min on 16 vCPUs (Intel Xeon).", "Together these used 8.0 vCPU-hours."]}}